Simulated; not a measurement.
{"formula": "HfZrAu4", "space_group": "P4/mmm", "property": "magnetic ground state among collinear orders", "method": {"name": "r²SCAN", "program": "dft", "known_error": "On metals with no moment on V to Ni or in an f shell in our tests, it told rightly whether a magnet has a net moment or is an antiferromagnet in 4 of 7, gave moments to 7 of 18 that have no magnetic order, and made weak magnets' moments several times too large. Its competing phases and elements may have used any of our builds. Put on one zero, their energies agreed within 0.13 meV per atom in nine of ten, but about one magnetic run in fifty ended in another state."}, "notes": ["The moments are spins alone, and a site's is that within a sphere whose radius is about 0.4 of its atom's shortest bond.", "The values with spin–orbit coupling rest on a further run, with no atom moved and the spins started along c. All the others leave it out.", "The polarisation is averaged over about 0.1 eV."], "caution": "Some of these results are doubtful; see the notes after them.", "values": {"magnetic_order": "ferromagnetic", "kind_of_order_is_decided_in_this_method": false, "net_moment_μB_per_formula_unit": 0.19, "magnetisation_T": 0.019, "site_moments_μB": {"Hf": -0.09, "Zr": 0.22}, "spin_polarisation_at_fermi_level_percent": 1, "with_spin_orbit": {"sizes_of_spin_moments_μB": {"Zr": 0.23}, "net_spin_moment_μB_per_formula_unit": 0.41}, "without_it_on_the_same_k_points": {"sizes_of_spin_moments_μB": {"Zr": 0.24}, "net_spin_moment_μB_per_formula_unit": 0.23}, "list_of_orders": [{"order": "parallel spins", "energy_meV_per_magnetic_atom": 0}, {"order": "spins opposed in all of the Zr–Zr pairs at 8.77 Å", "energy_meV_per_magnetic_atom": 1.9}, {"order": "no moments", "energy_meV_per_magnetic_atom": 19.3}]}, "structure": {"cell": {"a": 3.563, "c": 8.772}, "sites": [["Hf", "1a", 0, 0, 0], ["Zr", "1d", 0.5, 0.5, 0.5], ["Au", "2g", 0, 0, 0.3297], ["Au", "2h", 0.5, 0.5, 0.1653]], "relaxed_in": "r²SCAN", "starting_structure": "a calculated one from the Alexandria database"}, "ground_state": {"method": "r²SCAN", "program": "dft", "energy_above_hull_meV_per_atom": 0}, "notes_on_the_results": {"notes": ["By their coarse meshes of k-points, the list's energies can be several meV off.", "The magnetic order is undecided, since the lowest states are too close to rank with confidence. The values are for one of them. DFT often gives a metal weak moments that the real one lacks, so this one's may not be real.", "This is the lowest state found from eight collinear starts. The list's distances and energies, per Zr, are from rougher runs with fewer k-points, on the structure relaxed from parallel spins. With the full k-points, and relaxed only where that promised a gain, the best other state lies 2.1 meV per Zr higher."]}}